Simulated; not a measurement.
{"property": "adsorption energy", "adsorbate": "C4F8", "adsorbate_name": "octafluorocyclobutane", "adsorbate_formula": "C4F8", "surface": "bare NiAl(110)", "series": ["Adsorption of the fluorocarbons on bare NiAl(110), changing the carbon frame", "Adsorption of C4F8 on bare silicides and aluminides, changing the compound"], "definition": "The energy of the slab with one adsorbate, less those of the relaxed clean slab and the free adsorbate, so that a negative one means binding. It has no zero-point, thermal or spin–orbit term.", "method": "Plane-wave PAW DFT, with a dipole correction and Gaussian smearing of 0.2 eV, extrapolated to none. r²SCAN+rVV10 relaxed the slabs at a cutoff of 570 eV with a shifted 2×2 mesh, and their energies are single points with a Γ-centred 3×3 mesh. rev-vdW-DF2 and vdW-DF2 each relaxed the lowest structure and its references again, with no search of its own (so a looser form may be lower in it) and with the slab scaled to its own lattice, at 510 eV (570 for vdW-DF2). The free adsorbate is in a box, at Γ with 0.01 eV of smearing, relaxed from a conformer that the learned potential OrbMol chose. The DFT code's cutoffs are the middle of a smooth edge, and its single points have its search for lower electronic states. The slab's runs have no spin.", "slab": "The slab was cut from the bulk crystal, with 4 atomic layers. The lowest 2 are held at the bulk's places. Its cell has 32 Ni and 32 Al, and one adsorbate on one side, which is 1.08 per nm².", "search": "The learned potential PET-MAD with D3 and another learned potential proposed poses from 240 starts and 48 further moves. DFT took a few steps in 10 trials, and went on to relax 4. The search was for the whole molecule, and didn't look for its reactions, whose products may lie much lower. Starts were put in contact, so a barrier may lie between the gas and a structure here.", "known_errors": "Against 16 measured energies of NH₃ and small organic molecules on Cu, Ag, Au and Pt, r²SCAN+rVV10 failed our check. It missed them by 0.22 eV on average (31% of their mean), always binding too strongly, and changes between like cases by 0.22 eV (42%). The other methods' errors in the energies were 11% in rev-vdW-DF2, 34% in vdW-DF2 and 55% in RPBE (4 cases). None of those adsorbates had F. Against the RPA on its own structures, on Cu, Ru, Mo and TiN, r²SCAN+rVV10 bound molecules more strongly by 0.42 eV on average (44%, in 38 cases), and atoms and radicals by 0.45 eV (12%, in 17). rev-vdW-DF2 did so by 21% and 13%. In 70 random cases, two searches that were at least as thorough as this one differed by over 0.05 eV in five (by up to 1.2 eV, or about 50%), and in a sixth only one of them found a minimum with the molecule whole. So a lower structure is missed in a few per cent or more. In 25 cases, 1.3 to 2 times the area moved the energy by 0.02 eV on average (1%), and 0.19 at most. On ten metallic faces two more held layers moved CO's and O's energies by 0.06 eV on average (2%), and by 0.13 at most.", "adsorption_energy_eV": {"r²SCAN+rVV10": -0.32, "rev-vdW-DF2": -0.26, "vdW-DF2": -0.3}, "agreement": "The 3 functionals agree on the sign. They span 0.06 eV, or 19% of r²SCAN+rVV10's value.", "in_r²SCAN+rVV10": {"geometry": {"about": "A bond here is a distance within 0.4 Å of the sum of two covalent radii, or 0.3 Å with H.", "binding": "No atom of it is within bonding distance of the surface, and it has no ordinary hydrogen bond.", "pair_that_comes_nearest_to_a_bond_ang": {"adsorbate F to surface Ni": 3.36}, "height_of_its_lowest_F_over_the_outermost_Al_and_Ni_ang": 3.24, "largest_move_in_the_slab_but_for_H_ang": {"Al": 0.01}, "shortest_distance_to_its_periodic_images_ang": 6.42}, "parts_of_the_energy_eV": {"straining_the_slab": 0.0, "straining_the_adsorbate": 0.01, "between_its_periodic_images_without_the_slab": 0.0, "joining_the_two_in_those_shapes": -0.33}, "rVV10's_term_within_the_whole_eV": -0.26, "bader_charges_e": {"net_on_the_adsorbate's_atoms": -0.08}, "dipole_of_the_free_adsorbate_debye": 0.0, "work_function_clean_and_covered_eV": [4.87, 4.75], "d_band_centre_of_the_clean_site_from_the_fermi_level_eV": {"Ni": -1.65}, "structure": {"about": "In Å, from the slab's nearest atom, with z along the outward normal.", "cell_ang": [[11.43, 0.0, 0.0], [-5.715, 8.082, 0.0], [0.0, 0.0, 27.0]], "adsorbate": ["F -1.03 2.02 3.62", "C -1.22 1.15 4.62", "F -1.09 1.76 5.80", "C -0.36 -0.17 4.52", "F 0.26 -0.30 3.34", "F 0.51 -0.35 5.51", "C -1.67 -1.03 4.62", "F -1.80 -1.64 5.81", "F -1.85 -1.90 3.63", "C -2.53 0.29 4.52", "F -3.15 0.41 3.34", "F -3.40 0.47 5.51"], "nearest_atoms_of_the_slab": ["Ni 0.00 0.00 0.00", "Ni -2.85 0.00 0.00", "Al -1.42 2.02 0.19", "Al -1.43 -2.02 0.19", "Al -4.28 2.02 0.19", "Al 1.43 -2.02 0.20", "Al 1.43 2.02 0.20", "Al -4.28 -2.02 0.20", "Ni -5.71 0.00 0.00", "Ni 2.86 0.00 0.00"]}}, "as_the_other_functionals_relaxed_it": {"rev-vdW-DF2": {"lattice_longer_by_percent": 0.8, "distance_from_its_F_to_Ni_ang": 3.46}, "vdW-DF2": {"lattice_longer_by_percent": 2.8, "distance_from_its_F_to_Al_ang": 3.49}}, "orbital_levels_from_the_vacuum_eV": {"about": "An empty level within 1.2 eV of the vacuum is left out.", "r²SCAN+rVV10": {"free_adsorbate": {"highest_filled": -8.22, "lowest_empty": -1.9}}}, "runs_below": "They are those on the slab with its adsorbate, and any that ran out of memory. The references' had like inputs, and are left out with their warnings. The first steps were stopped after six on purpose, which the DFT code can call a failure.", "run_times": ["relaxations with a learned potential, and not DFT (76 atoms): 28 s on one shared H100.", "search for poses with the learned potential PET-MAD-S 1.6.0 and D3 (76 atoms): 1,070 s on 16 vCPUs (AMD EPYC).", "r²SCAN+rVV10 first steps from several poses in the DFT code, 3 runs (76 atoms): 477 to 998 s each on 8 vCPUs (AMD EPYC, Intel Xeon).", "r²SCAN+rVV10 relaxation, 3 runs (76 atoms): 35 to 109 s each on 8 vCPUs (AMD EPYC, Intel Xeon).", "r²SCAN+rVV10 single point, 4 runs (76 atoms): 378 to 622 s each on 8 vCPUs (AMD EPYC, Intel Xeon).", "rev-vdW-DF2 relaxation (76 atoms): 144 s on 8 vCPUs (AMD EPYC).", "rev-vdW-DF2 single point (76 atoms): 182 s on 8 vCPUs (Intel Xeon).", "vdW-DF2 relaxation (76 atoms): 202 s on 8 vCPUs (AMD EPYC).", "vdW-DF2 single point (76 atoms): 90 s on 8 vCPUs (AMD EPYC)."]}